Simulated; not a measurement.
{"formula": "AgPdInO4", "space_group": "Imma", "property": "relaxed structure and formation energy", "method": {"name": "r²SCAN", "program": "dft", "known_error": "On oxides and halides in our tests, it missed measured formation enthalpies by 0.07 eV per atom and volumes by 1% on average. Its competing phases and elements may have used any of our builds. Put on one zero, their energies agreed within 0.13 meV per atom in nine of ten, but about one magnetic run in fifty ended in another state."}, "notes": ["A learned potential took the relaxation's first steps, and DFT finished it. No distortion of lower symmetry was looked for, except any that an order of spins or orbitals brings, so the crystal may be unstable against one.", "The hull is built from a list of measured and predicted phases of these elements, in the same method. Most of those were relaxed by a learned potential and then loosely by DFT, which in a few left the potential's cell as it was.", "In our tests the cohesive energies of 22 transition metals missed by 0.4 eV per atom on average, and a compound carries its elements' errors in proportion.", "A label such as O1 counts that element's sites, in the structure's order.", "Our list of phases has no other structure of this formula, so none was compared.", "r²SCAN puts Cu's and Ag's filled d levels too high, so such a compound's gap is typically 0.8 to 1.5 eV too narrow, and can close."], "caution": "Some of these results are doubtful; see the notes after them.", "structure": {"cell": {"a": 6.193, "b": 6.57, "c": 9.075}, "sites": [["Ag", "4e", 0, 0.25, 0.6389], ["Pd", "4c", 0.25, 0.25, 0.25], ["In", "4a", 0, 0, 0], ["O", "8h", 0, 0.0499, 0.242], ["O", "8i", 0.2257, 0.25, 0.027]], "relaxed_in": "r²SCAN", "before_relaxation": {"source": "a calculated one from the Alexandria database", "space_group": "Imma", "cell": {"a": 6.343, "b": 6.623, "c": 9.212}, "sites": [["Ag", "4e", 0, 0.25, 0.6326], ["Pd", "4c", 0.25, 0.25, 0.25], ["In", "4a", 0, 0, 0], ["O", "8h", 0, 0.0486, 0.2423], ["O", "8i", 0.2242, 0.25, 0.0267]]}}, "values": {"formation_energy_eV_per_atom": -0.888, "energy_above_hull_meV_per_atom": 74, "cohesive_energy_eV_per_atom": 3.85, "band_gap_eV": 0.37, "gap_is_direct": false, "least_direct_gap_eV": 0.61, "density_g_per_cm3": 7.07, "volume_Å3_per_atom": 13.19, "magnetic_order": "none", "dimensions_of_bonding": 3, "is_polar": false, "nearest_neighbours_Å": {"Pd–O": 2.03, "In–O": 2.17, "Ag–O": 2.25}, "neighbours": {"Ag": "4 O (2 at 2.25 and 2 at 2.27 Å) [AgO₄ tetrahedron, angles 97 to 122°]", "Pd": "6 O at 2.03 Å [PdO₆ octahedron, angles 81 to 99°]", "In": "6 O (4 at 2.17 and 2 at 2.22 Å) [InO₆ octahedron, angles 77 to 103°]", "O1": "2 Pd at 2.03 Å, 1 In at 2.22 Å and 1 Ag at 2.25 Å", "O2": "1 Pd at 2.03 Å, 2 In at 2.17 Å and 1 Ag at 2.27 Å"}, "shortest_distances_of_other_pairs_Å": {"Pd–Pd": 3.1, "Pd–In": 3.2, "In–In": 3.29, "Ag–In": 3.67, "Ag–Ag": 3.7, "Ag–Pd": 3.77}, "lowest_mixture_of_other_formulas": [{"formula": "Pd2In2O7", "space_group": "Fd-3m", "share_of_atoms": 0.786, "formation_energy_eV_per_atom": -1.183, "structure_is_from": "Alexandria"}, {"formula": "Ag2O", "space_group": "Pn-3m", "share_of_atoms": 0.214, "formation_energy_eV_per_atom": -0.148, "structure_is_from": "the Materials Project"}], "energy_above_that_mixture_meV_per_atom": 74}, "notes_on_the_results": {"notes": ["With a gap as narrow as this crystal's, r²SCAN can put the wrong valley lowest, as it does in Ge.", "Through its 4 O, Ag shares corners with 6 Pd and 6 In. Through its 6 O, Pd shares edges with 2 Pd and 4 In, and corners with 6 Ag. Through its 6 O, In shares edges with 4 Pd and 2 In, and corners with 6 Ag.", "The formation energy is relative to fcc Ag, fcc Pd (ferromagnetic in r²SCAN, unlike the real metal; the moments lower that metal by about 10 meV per Pd atom), tetragonal In and O₂ molecules.", "No lower state came from starting with parallel or opposed spins.", "The band gap is indirect, from a point near k = (0, 0, 0.41) to the zone-boundary point k = (0, 0, 1). The least direct gap lies at a point near k = (0, 0, 0.92). Here k is in the reciprocal axes of the conventional cell."]}, "run_times": {"relaxation_and_ground_state": ["The learned potential PET-MAD, first guess at the structure, which DFT may not use (14 atoms): 19 s on 4 vCPUs (Intel Xeon).", "r²SCAN single point, 5 runs (14 atoms): from 8 s (4×4×4 k-mesh, light settings) to 26 s (192 k-points) on 4 vCPUs (AMD EPYC), summing to 83 s.", "r²SCAN relaxation (14 atoms, 5×5×5 k-mesh, 6 steps): 9 s on 16 vCPUs (AMD EPYC).", "r²SCAN single point with band energies (14 atoms, 5×5×5 k-mesh, bands at 124 k-points): 16 s on 16 vCPUs (AMD EPYC).", "r²SCAN single point with band energies, 2 runs (14 atoms, 5×5×5 k-mesh): 16 s (bands at 10 k-points) and 19 s (bands at 18 k-points) on 4 vCPUs (AMD EPYC).", "Together these used 16 vCPU-minutes."]}}